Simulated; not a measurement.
{"formula": "MgS", "space_group": "F-43m", "property": "core-level binding energy in X-ray photoemission", "of": {"line": "S 2p3/2"}, "method": {"name": "HSE06 without the valence electrons' spin–orbit coupling, with a core electron taken out of one atom in a supercell of 32 atoms, and the valence electrons relaxed (ΔSCF)", "program": "dft", "known_error": "In our tests without moments, this calculation in HSE06 missed 25 measured lines of B to Ti by 0.45 eV on average, mostly on the low side."}, "notes": ["The hole leaves the supercell charged. The DFT code adds 0.62 eV for its periodic images, with the electrons' permittivity of 3.8 that it gives in r²SCAN.", "Counted from the valence band's top, an energy tells as much of that top as of the atom's charge, and a spectrum that is counted from the Fermi level would lie higher.", "The energies are the calculation's own, with no measured line to set their scale. In the supercell, the DFT code's search for a lower state of the electrons was off. Satellites, vibrations and surfaces are left out.", "The remaining notes are on the crystal's structure and ground state.", "The gap in r²SCAN is typically 20 to 30% too narrow, by our tests."], "structure": {"cell": {"a": 5.663}, "sites": [["Mg", "4a", 0, 0, 0], ["S", "4c", 0.25, 0.25, 0.25]], "relaxed_in": "r²SCAN", "starting_structure": "a calculated one from the Open Quantum Materials Database"}, "values": {"binding_energy_from_the_valence_band_top_eV": 159.3, "counted_from": "the valence band's top"}, "ground_state": {"method": "r²SCAN", "program": "dft", "energy_above_hull_meV_per_atom": 31, "magnetic_order": "none"}, "notes_on_the_results": {"notes": ["The same calculation in plain r²SCAN gives 161.77 eV. Part of that difference is the core's own, and alike in all of the element's crystals.", "The remaining notes are on the crystal's structure and ground state.", "The crystal lies 31 meV per atom above another structure of this formula, a measured one (COD 9008672) in space group Fm-3m."]}, "run_times": {"this_property": ["HSE06 single point (2 atoms, 128 k-points): 3 s on 16 vCPUs (AMD EPYC).", "r²SCAN DFPT permittivity and Born charges with their ground state (2 atoms, 6×6×6 k-mesh, 6×6×6 k-mesh for the density and further k-points of its own for the field's response): 7 s on 4 vCPUs (AMD EPYC).", "pydefect, image-charge correction: 2 s on 4 vCPUs (Intel Xeon).", "HSE06 ΔSCF core-level binding energy from a ground state and a spin-polarised core-hole run (32 atoms, 2×2×2 k-mesh): 2.4 min on 16 vCPUs (AMD EPYC).", "r²SCAN single point (2 atoms, 128 k-points): 4 s on 4 vCPUs (AMD EPYC).", "r²SCAN ΔSCF core-level binding energy from a ground state and a spin-polarised core-hole run (32 atoms, 2×2×2 k-mesh): 13 s on 16 vCPUs (AMD EPYC).", "Together these used 43 vCPU-minutes."]}}